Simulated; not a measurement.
{"formula": "InBi", "space_group": "P4/nmm", "property": "dilute substitutional solute", "of": {"solute": "Sr"}, "method": {"name": "r²SCAN+rVV10 supercell, relaxed in a fixed cell and corrected for its strain", "program": "dft", "known_error": "In pure non-magnetic metals, plain r²SCAN missed 22 measured heats of solution by 0.13 eV on average and up to 0.5, 32 changes of volume by 0.6 Å³ and up to 3.8, with transition metals' the worst, and 18 bindings with a vacancy by 0.07 eV and up to 0.2, and all three heats at saturation were 0.3 to 0.7 eV too high; no compound was checked."}, "notes": ["One atom of Sr took the place of one of Bi or In in a supercell of 48 atoms that repeats every 9.7 Å, and the atoms were relaxed in the fixed cell. Each of two unlike sites was calculated.", "The values leave out spin–orbit coupling.", "The remaining notes are on the crystal's structure and ground state.", "A real form can lie above another if it is made at high pressure or temperature. DFT can also misrank two forms, as r²SCAN puts rutile above anatase, and hcp Co above bcc."], "caution": "The crystal's structure or ground state is in some doubt; see the notes after the results.", "structure": {"origin_choice": 2, "cell": {"a": 4.863, "c": 5.157}, "sites": [["In", "2a", 0.75, 0.25, 0], ["Bi", "2c", 0.25, 0.25, 0.3667]], "relaxed_in": "r²SCAN+rVV10", "starting_structure": "a measured one from the Crystallography Open Database"}, "values": {"replaces": "Bi", "heat_of_solution_from_its_element_eV": -1.43, "chemical_potential_of_the_replaced_atom_for_that_heat_from_its_element_eV": -0.05, "heat_of_solution_at_saturation_eV": 0.83, "change_of_volume_Å3_per_solute_atom": 4.3}, "ground_state": {"method": "r²SCAN+rVV10", "program": "dft", "energy_above_hull_meV_per_atom": 12, "magnetic_order": "none"}, "notes_on_the_results": {"notes": ["Its heat of solution on Bi is −1.43 eV, counted from fcc Sr (space group Fm-3m, ferromagnetic in r²SCAN+rVV10, unlike the real metal; the moments lower that metal by about 8 meV per Sr atom), so dissolving it gives off heat. That is for the growth of the host that favours the solute most, with a chemical potential, counted from the element at 0 K, of −0.05 eV for Bi, in equilibrium with elemental In. The heat would be −1.21 eV on In, in the growth that favours each. So those differences needn't be site preferences. The Sr prefers the site of Bi to that of In by 0.27 eV where the host is grown poorest in Bi, and the site of Bi to that of In by 0.16 eV where it is poorest in In. At saturation the heat on Bi is 0.83 eV, with chemical potentials, counted from the elements at 0 K, of −2.26 eV for Sr and −0.05 eV for Bi, in equilibrium with elemental In and solid SrIn₂Bi₂ (structure by analogy). That heat depends on how stable solid SrIn₂Bi₂ really is, for which only a predicted structure was used. The higher the heat at saturation, the less dissolves.", "With the Sr on Bi, relaxing moves the nearest atoms: 4 In by 0.15 Å inwards. The Sr ends 0.92 Å off the site, and as nearest neighbours has 8 In at 3.49 to 3.59 Å and 5 Bi at 3.49 to 4.18 Å. By the cell's stress and the host's bulk modulus, each atom of Sr would swell the crystal by 4.3 Å³, or 14% of a mean atom's volume. This state has no moments, and no run started with one on the solute.", "On In the Sr would change the volume by +12.2 Å³, and has 4 Bi at 3.30 Å and 4 In at 3.47 Å.", "No site between the atoms was calculated. Each cell was relaxed again after the Sr had been pushed 0.3 Å off its place, so that no symmetry could hold it. That gained no more than 0.02 eV. A lower form may still have been missed. Zero-point motion and the entropy of vibrations are left out.", "The remaining notes are on the crystal's structure and ground state.", "Its cell's c ends 8% longer than in the measured structure from which it began, which is beyond the usual error.", "The crystal lies 12 meV per atom above another structure of this formula, one from the Materials Project in space group F-43m.", "Spin–orbit coupling takes the ground state's density of states at the Fermi level from 0.23 to 0.16 per eV per atom."]}, "run_times": {"this_property": ["Choice of a supercell: 4 s on 16 vCPUs (AMD EPYC).", "r²SCAN+rVV10 single point (4 atoms, 1,200 k-points): 11 s on 4 vCPUs (AMD EPYC).", "r²SCAN+rVV10 single point, 2 runs (4 atoms, 1,200 k-points): 13 to 14 s each on 4 vCPUs (AMD EPYC).", "r²SCAN+rVV10 single point, 2 runs (48 atoms, 100 k-points): 71 to 76 s each on 16 vCPUs (AMD EPYC).", "r²SCAN+rVV10 relaxation in a fixed cell, 6 runs (48 atoms, 18 k-points): from 35 s (4 steps) to 87 s (5 steps) on 16 vCPUs (AMD EPYC), summing to 5.7 min.", "Together these used 2.2 vCPU-hours.", "Its runs, timed or not, include those on the perfect crystal, but not any shared ones behind its elements' energies and its competing phases."]}}